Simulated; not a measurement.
{"formula": "Mg7(HAsO4)4(AsO4)2", "space_group": "P-1", "property": "band gap under pressure", "method": {"name": "r²SCAN, from cells of slightly less and more volume with the shape and atoms relaxed, at 0 K", "program": "dft", "known_error": "In our tests of r²SCAN on nine mostly stiff crystals without moments, the gap's dE/d ln V was on average 1.0 eV from the measured one and its dE/dP 7 meV per GPa, though a soft crystal's error per GPa can be many times that."}, "notes": ["The remaining notes are on the crystal's structure and ground state.", "The gap in r²SCAN is typically 20 to 30% too narrow, by our tests."], "values": {"gap_slope_with_pressure_meV_per_GPa": 44.1, "gap_slope_with_log_volume_eV": -4.13, "least_direct_gap_slope_with_log_volume_eV": -4.47, "hydrostatic_bulk_modulus_GPa": 93.6}, "structure": {"cell": {"a": 6.654, "b": 8.034, "c": 9.745, "alpha": 104.77, "beta": 107.96, "gamma": 101.11}, "sites": [["Mg", "1a", 0, 0, 0], ["Mg", "2i", 0.0557, 0.7096, 0.5146], ["Mg", "2i", 0.2758, 0.8059, 0.2865], ["Mg", "2i", 0.3822, 0.4598, 0.1104], ["H", "2i", 0.174, 0.8759, 0.8033], ["H", "2i", 0.3592, 0.4148, 0.5677], ["As", "2i", 0.0912, 0.5803, 0.8292], ["As", "2i", 0.2292, 0.1544, 0.7802], ["As", "2i", 0.4076, 0.2318, 0.3709], ["O", "2i", 0.0075, 0.185, 0.6604], ["O", "2i", 0.0595, 0.5431, 0.6448], ["O", "2i", 0.1161, 0.8001, 0.9082], ["O", "2i", 0.1323, 0.5465, 0.1591], ["O", "2i", 0.1975, 0.9247, 0.7176], ["O", "2i", 0.2202, 0.192, 0.9566], ["O", "2i", 0.2516, 0.0352, 0.233], ["O", "2i", 0.2586, 0.2988, 0.4833], ["O", "2i", 0.3193, 0.5286, 0.916], ["O", "2i", 0.3689, 0.7889, 0.5027], ["O", "2i", 0.4673, 0.2517, 0.77], ["O", "2i", 0.4723, 0.3976, 0.305]], "relaxed_in": "r²SCAN", "starting_structure": "a measured one from the Crystallography Open Database"}, "ground_state": {"method": "r²SCAN", "program": "dft", "energy_above_hull_meV_per_atom": 0, "band_gap_eV": 4.39, "magnetic_order": "none"}, "notes_on_the_results": {"notes": ["With 2% less and more volume (steps of 0.02 in ln V), and the shape and atoms relaxed, the pressure changes by +1.96 and −1.78 GPa, which is a bulk modulus of 93.6 GPa. Each 1% of volume changes a by 0.27%, b by 0.29% and c by 0.35%, and the angles too.", "The r²SCAN gap changes by +83 meV when squeezed and by −82 meV when stretched, so dE/d ln V is −4.13 eV and dE/dP is 44.1 meV per GPa.", "The least direct gap changes by +90 meV when squeezed and by −89 meV when stretched, so its dE/d ln V is −4.47 eV and its dE/dP is 47.7 meV per GPa."]}, "run_times": {"this_property": ["r²SCAN relaxation in a fixed cell, 9 runs (41 atoms, 96 k-points): from 21 s (1 step) to 86 s (4 steps) on 16 vCPUs, summing to 7.9 min.", "r²SCAN single point with band energies, 3 runs (41 atoms, bands at 80 k-points): from 16 s (24 k-points) to 23 s (36 k-points) on 16 vCPUs (AMD EPYC), summing to 59 s.", "Together these used 2.4 vCPU-hours."]}}